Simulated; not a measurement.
{"formula": "Ru5Si3", "space_group": "Pbam", "property": "phonon spectrum", "method": {"name": "harmonic phonons by finite displacements in r²SCAN", "program": "The DFT code for the forces and phonopy 4.13 for the interpolation, with our own scripts for the force constants and sums", "known_error": "In our tests on crystals that r²SCAN makes metals without moments, the entropy at 298 K was typically 2% from the measured one and at worst 13% too low (13 crystals), the highest optical frequency at Γ, without any longitudinal shift, typically 4% and at worst 14% (14), and the zone's boundary wasn't tested."}, "notes": ["The force constants are from frozen waves at 9 distinct wavevectors, on a superlattice that is at least 13 Å across.", "The electrons are smeared by 0.15 eV, which weakens any anomaly that comes from the Fermi surface.", "The sums over the modes are given whether or not the crystal survives to each temperature, and leave out anharmonicity, thermal expansion and the electrons' part.", "The k-points can move a metal's low modes far: in our tests a denser mesh raised one by half in one metal, and made a large imaginary one real in another.", "An instability that the Fermi surface causes between the calculated wavevectors could be missed, as could a weak one to a uniform strain.", "The Debye temperature is that of a Debye spectrum with the same mean frequency, and can lie far from the usual one, which rests on the sound waves.", "The dispersion's lines are in the reciprocal axes of the conventional cell, and run from Γ up to the wave that doubles the primitive cell. A point with * is interpolated, which is least sure for the lowest branches, and can make a real mode imaginary.", "Wavevectors q are in the reciprocal axes of the conventional cell."], "caution": "The crystal's structure or ground state is in some doubt; see the notes after the results.", "structure": {"cell": {"a": 5.234, "b": 9.784, "c": 4.018}, "sites": [["Ru", "2a", 0, 0, 0], ["Ru", "4g", 0.1579, 0.2731, 0], ["Ru", "4h", 0.1654, 0.6094, 0.5], ["Si", "2c", 0, 0.5, 0], ["Si", "4h", 0.1302, 0.8636, 0.5]], "relaxed_in": "r²SCAN", "starting_structure": "a calculated one from the Materials Project"}, "values": {"has_imaginary_modes": false, "highest_frequency_cm-1": 424, "optical_frequencies_at_gamma_cm-1": [91, 103, 111, 118, 119, 120, 127, 134, 143, 151, 157, 159, 163, 166, 179, 192, 192, 195, 200, 202, 202, 212, 217, 226, 226, 227, 248, 260, 265, 266, 267, 268, 272, 328, 329, 330, 331, 339, 343, 346, 359, 393, 396, 417, 421], "frequencies_at_zone_boundary_cm-1": {"q = (1/2, 1/2, 1/2)": [54, 54, 95, 95, 122, 122, 132, 132, 149, 149, 160, 160, 161, 161, 167, 167, 175, 175, 186, 186, 199, 199, 212, 212, 217, 217, 222, 222, 252, 252, 258, 258, 264, 264, 285, 285, 341, 341, 341, 341, 343, 343, 368, 368, 375, 375, 422, 422], "q = (1/2, 0, 1/2)": [55, 55, 79, 79, 134, 134, 137, 137, 144, 144, 149, 149, 162, 162, 164, 164, 168, 168, 189, 189, 192, 192, 214, 214, 225, 225, 226, 226, 245, 245, 257, 257, 269, 269, 285, 285, 338, 338, 341, 341, 346, 346, 368, 368, 376, 376, 422, 422], "q = (0, 1/2, 1/2)": [56, 56, 110, 110, 122, 122, 126, 126, 131, 131, 143, 143, 150, 150, 158, 158, 169, 169, 173, 173, 190, 190, 195, 195, 205, 205, 221, 221, 236, 236, 242, 242, 263, 263, 282, 282, 331, 331, 341, 341, 342, 342, 369, 369, 378, 378, 420, 420], "q = (0, 1/2, 0)": [58, 58, 64, 64, 98, 98, 119, 119, 120, 120, 143, 143, 155, 155, 175, 175, 180, 180, 185, 185, 191, 191, 200, 200, 212, 212, 224, 224, 243, 243, 255, 255, 266, 266, 270, 270, 328, 328, 329, 329, 343, 343, 351, 351, 394, 394, 420, 420], "q = (0, 0, 1/2)": [59, 75, 81, 93, 99, 119, 121, 126, 131, 138, 139, 144, 152, 159, 161, 161, 165, 166, 173, 179, 179, 182, 191, 201, 213, 219, 219, 224, 235, 235, 241, 250, 250, 275, 282, 284, 325, 334, 340, 342, 342, 345, 358, 378, 380, 380, 416, 424], "q = (1/2, 0, 0)": [81, 81, 102, 102, 108, 108, 123, 123, 130, 130, 139, 139, 142, 142, 173, 173, 187, 187, 187, 187, 202, 202, 220, 220, 231, 231, 233, 233, 247, 247, 250, 250, 266, 266, 279, 279, 332, 332, 338, 338, 346, 346, 375, 375, 393, 393, 420, 420], "q = (1/2, 1/2, 0)": [91, 91, 97, 97, 113, 113, 121, 121, 135, 135, 138, 138, 143, 143, 184, 184, 186, 186, 192, 192, 199, 199, 219, 219, 228, 228, 232, 232, 244, 244, 248, 248, 271, 271, 276, 276, 332, 332, 338, 338, 351, 351, 370, 370, 392, 392, 421, 421]}, "dispersion_cm-1": {"(ζ, 0, 0)": {"ζ = 0": [0, 0, 0, 91, 103, 111, 118, 119, 120, 127, 134, 143, 151, 157, 159, 163, 166, 179, 192, 192, 195, 200, 202, 202, 212, 217, 226, 226, 227, 248, 260, 265, 266, 267, 268, 272, 328, 329, 330, 331, 339, 343, 346, 359, 393, 396, 417, 421], "ζ = 1/4*": [51, 65, 75, 94, 104, 115, 117, 120, 120, 134, 141, 148, 148, 149, 165, 171, 179, 184, 186, 190, 193, 196, 211, 215, 217, 222, 229, 229, 234, 250, 251, 263, 267, 269, 276, 277, 329, 332, 332, 337, 341, 345, 359, 369, 393, 394, 418, 421], "ζ = 1/2": [81, 81, 102, 102, 108, 108, 123, 123, 130, 130, 139, 139, 142, 142, 173, 173, 187, 187, 187, 187, 202, 202, 220, 220, 231, 231, 233, 233, 247, 247, 250, 250, 266, 266, 279, 279, 332, 332, 338, 338, 346, 346, 375, 375, 393, 393, 420, 420]}, "(0, ζ, 0)": {"ζ = 0": [0, 0, 0, 91, 103, 111, 118, 119, 120, 127, 134, 143, 151, 157, 159, 163, 166, 179, 192, 192, 195, 200, 202, 202, 212, 217, 226, 226, 227, 248, 260, 265, 266, 267, 268, 272, 328, 329, 330, 331, 339, 343, 346, 359, 393, 396, 417, 421], "ζ = 1/4*": [30, 33, 57, 81, 93, 109, 111, 113, 127, 129, 144, 144, 155, 158, 159, 171, 174, 180, 184, 190, 193, 196, 200, 204, 211, 216, 225, 225, 232, 248, 258, 261, 264, 267, 269, 271, 328, 329, 330, 330, 340, 345, 346, 357, 393, 396, 418, 421], "ζ = 1/2": [58, 58, 64, 64, 98, 98, 119, 119, 120, 120, 143, 143, 155, 155, 175, 175, 180, 180, 185, 185, 191, 191, 200, 200, 212, 212, 224, 224, 243, 243, 255, 255, 266, 266, 270, 270, 328, 328, 329, 329, 343, 343, 351, 351, 394, 394, 420, 420]}, "(0, 0, ζ)": {"ζ = 0": [0, 0, 0, 91, 103, 111, 118, 119, 120, 127, 134, 143, 151, 157, 159, 163, 166, 179, 192, 192, 195, 200, 202, 202, 212, 217, 226, 226, 227, 248, 260, 265, 266, 267, 268, 272, 328, 329, 330, 331, 339, 343, 346, 359, 393, 396, 417, 421], "ζ = 1/4*": [66, 66, 75, 82, 103, 106, 112, 122, 132, 139, 145, 150, 150, 156, 156, 159, 167, 170, 179, 180, 189, 192, 196, 203, 204, 206, 219, 220, 227, 248, 249, 251, 260, 272, 278, 279, 324, 324, 342, 342, 344, 346, 351, 361, 386, 387, 419, 420], "ζ = 1/2": [59, 75, 81, 93, 99, 119, 121, 126, 131, 138, 139, 144, 152, 159, 161, 161, 165, 166, 173, 179, 179, 182, 191, 201, 213, 219, 219, 224, 235, 235, 241, 250, 250, 275, 282, 284, 325, 334, 340, 342, 342, 345, 358, 378, 380, 380, 416, 424]}}, "density_of_states": {"bin_width_cm-1": 25, "percent_of_modes": [0, 1, 3, 5, 6, 9, 11, 11, 10, 7, 8, 4, 0, 12, 4, 4, 4]}, "mean_frequency_cm-1": 226, "mean_frequency_by_element_cm-1": {"Ru": 184, "Si": 295}, "debye_temperature_of_the_mean_frequency_K": 433, "widest_gap_cm-1": 38, "branch_groups": [{"branches": 36, "range_cm-1": [0, 285], "kinetic_energy_percent": {"Ru": 78, "Si": 22}}, {"branches": 10, "range_cm-1": [323, 396], "kinetic_energy_percent": {"Si": 84, "Ru": 16}}, {"branches": 2, "range_cm-1": [416, 424], "kinetic_energy_percent": {"Si": 84, "Ru": 16}}], "zero_point_energy_meV_per_atom": 42.0, "vibrational_free_energy_meV_per_atom": {"50 K": 42, "100 K": 40, "200 K": 26, "298 K": 3, "600 K": -109, "1000 K": -317}, "vibrational_entropy_J_per_K_mol_atoms": {"50 K": 1.7, "100 K": 7.1, "200 K": 18.4, "298 K": 26.8, "600 K": 43.2, "1000 K": 55.8}, "isochoric_heat_capacity_J_per_K_mol_atoms": {"50 K": 4.2, "100 K": 12.0, "200 K": 19.8, "298 K": 22.3, "600 K": 24.2, "1000 K": 24.7}, "isochoric_specific_heat_at_298_K_J_per_g_K": 0.303, "mean_on_site_force_constant_N_per_m": {"Ru": 233, "Si": 158}, "rms_displacement_along_one_axis_at_298_K_Å": {"Ru": 0.063, "Si": 0.078}, "rms_displacement_along_one_axis_at_0_K_Å": {"Ru": 0.033, "Si": 0.049}, "rms_displacement_by_axis_at_298_K_Å": {"Ru": {"a": 0.062, "b": 0.064, "c": 0.064}, "Si": {"a": 0.09, "b": 0.077, "c": 0.065}}}, "ground_state": {"method": "r²SCAN", "program": "dft", "energy_above_hull_meV_per_atom": 38, "magnetic_order": "none"}, "notes_on_the_results": {"notes": ["The zone's boundary is listed only where a wave doubles the cell. The softest mode there has 88% of its kinetic energy on Ru and 12% on Si. Ru moves furthest.", "The remaining notes are on the crystal's structure and ground state.", "Learned potentials relaxed some other structures of this formula and put them higher, and DFT didn't calculate them, so one may still be lower."]}, "run_times": {"this_property": ["r²SCAN single point, 96 runs: from 15 s (16 atoms, 512 k-points) to 4.8 min (64 atoms, 128 k-points) on 16 vCPUs (AMD EPYC), summing to 3.4 h.", "phonopy, phonon spectrum and thermal properties from given force constants (16 atoms): 2 s on 4 vCPUs (Intel Xeon).", "phonopy, phonon density of states from given force constants (16 atoms): 2 s on 4 vCPUs (Intel Xeon).", "phonopy, phonon dispersion from given force constants (16 atoms): 2 s on 4 vCPUs (Intel Xeon).", "Together these used 54 vCPU-hours."]}}